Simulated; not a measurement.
{"formula": "ZnBe3Te4", "space_group": "P-43m", "property": "point defect", "of": {"defect": "interstitial Be"}, "method": {"name": "r²SCAN supercell at one k-point, searched from several starting structures in PBEsol, corrected for its size, and set against HSE06's band edges", "program": "VASP 6.6.1, with our DFT code for the band edges and the permittivity, and pydefect 0.10.1 for the correction", "known_error": "This sort of defect wasn't checked systematically, but donors' levels deeper than 0.1 eV were 0.4 eV from measured ones on average, and anion vacancies' 0.6 eV; formation energies were 0.5 eV off for Schottky and Frenkel pairs, nearly all in halides, and a like calculation of neutral oxygen vacancies was 0.8 eV off."}, "notes": ["The remaining notes are on the crystal's structure and ground state.", "The gap in r²SCAN is typically 20 to 30% too narrow, by our tests.", "With spin–orbit coupling a gap in r²SCAN is usually too narrow, so it needn't be nearer the real one than the gap without."], "structure": {"cell": {"a": 5.777}, "sites": [["Zn", "1a", 0, 0, 0], ["Be", "3c", 0, 0.5, 0.5], ["Te", "4e", 0.2595, 0.2595, 0.2595]], "relaxed_in": "r²SCAN", "starting_structure": "a calculated one, made by putting other elements into a structure from the Materials Project or the Crystallography Open Database and relaxing it with the learned potential PET-OMat"}, "values": {"host_band_gap_eV": 2.71, "stable_charges": [2, 1, 0], "further_charges_may_be_stable": true, "transition_levels": [{"charges": "+2/+1", "above_valence_band_eV": 0.96, "below_conduction_band_eV": 1.75}, {"charges": "+1/0", "above_valence_band_eV": 1.39, "below_conduction_band_eV": 1.32}], "formation_energy_with_fermi_level_at_valence_band_top_eV": {"+2": 0.68, "+1": 1.64, "0": 3.03}, "formation_energy_with_fermi_level_in_mid_gap_eV": 3.0, "growth_for_these_energies": {"favours_the_defect": "most", "chemical_potentials_from_elements_at_0_K_eV": {"Be": 0.0}, "in_equilibrium_with": ["the phases into which the crystal would decompose, in its place", "elemental Be"]}, "opposite_growth": {"chemical_potentials_from_elements_at_0_K_eV": {"Be": -0.93}, "in_equilibrium_with": ["the phases into which the crystal would decompose, in its place", "elemental Te", "solid BeTe from the Materials Project"], "adds_to_formation_energy_eV": 0.93}, "unpaired_electrons": {"+2": 0, "+1": 1, "0": 0}, "capture_of_a_carrier": {"charge_before": 0, "captures": "hole", "zero_phonon_line_eV": 1.39, "relaxation_energy_eV": 0.18, "mean_phonon_energy_meV": 48, "huang_rhys_factor": null, "classical_barrier_to_nonradiative_capture_eV": null, "emission_peak_if_radiative_eV": 1.21, "emission_width_at_300_K_eV": 0.25}}, "ground_state": {"method": "r²SCAN", "program": "our DFT code", "energy_above_hull_meV_per_atom": 17, "magnetic_order": "none"}, "notes_on_the_results": {"notes": ["Charges from +2 to 0 were calculated, in a supercell of 48 atoms whose images lie 10.0 Å apart. There, at one mean-value k-point, away from Γ, VASP relaxed 16 defect structures with PBEsol, and then, with r²SCAN, the best at each charge that the defect held. A relaxation stops, often at its first step in the second functional, once it is predicted to gain under 4 meV more in the first or 8 meV in the second, and that gain is counted. One that runs out of steps may have up to 50 meV left. The size correction (after Kumagai and Oba) uses a static permittivity of 8.8.", "Aligned by the mean electrostatic potential, HSE06's valence-band top lies 0.28 eV below r²SCAN's, and its conduction-band bottom 0.18 eV above r²SCAN's, whose gap is 2.26 eV with the supercell's settings. These values leave out spin–orbit coupling, which narrows the ground state's gap by 0.28 eV. Unless it is said below, a deep level stays put while those edges move, so its depth changes by that edge's shift.", "At a charge of +2, it has 4 Te at 2.43 to 2.46 Å and 4 Be at 2.96 Å. At a charge of +1, with one unpaired electron and 44% of the atoms' spin on one Zn, it has 4 Te at 2.43 to 2.52 Å and 1 Zn at 2.51 Å, and one Zn atom has moved 2.5 Å away from it. At a charge of 0, it has 4 Te at 2.45 to 2.53 Å and 1 Zn at 2.47 Å, and one Zn atom has moved 2.5 Å away from it.", "These energies put the crystal 17 meV per atom above its competing phases of other formulas, which is within the functional's error, so it is taken as level with them, which narrows the chemical potentials' range or fixes them.", "At a charge of 0 the defect can capture a hole from the valence-band top, which frees 1.39 eV. The atoms then move, and give 0.18 eV to phonons, so the emission peaks at 1.21 eV. Of that relaxation, 0.04 eV is the correction for the cell's size, mostly for the ions' polarisation beyond it. The motion and its forces are only those within the cell. By the forces that set off that motion, the phonons' mean energy is 48 meV. That makes the band 0.22 eV wide at half its height in the cold, and 0.25 eV at 300 K. The classical barrier to capture and the Huang–Rhys factor are too sensitive to the small forces that were left on the initial structure to be given. Any error in HSE06's gap passes into these energies. Stiff modes rule the phonons' mean energy, so a Huang–Rhys factor made from it would be a lower bound. In our tests in GaN, this method's emission peaks were 0.15 to 0.9 eV too low.", "No run was made at a negative charge, since the search stops where PBEsol shows no level of the defect's own for more electrons, so such a state isn't ruled out. At charges of +2 and 0, six of the structures began with this Be exchanged with a nearby Zn, or in a further void, between cations. Low-lying results were relaxed at neighbouring charges too. The promising ones were relaxed with r²SCAN too, and were to count only where they lay over 0.05 eV below the best other structure. In VASP's runs with r²SCAN, those led to a lower structure than the rest of the search did, by 0.79 eV at +1 and 1.58 eV at 0. At +1 and 0 this Be has taken the place of one Zn, and lies 0.02 Å from that site. So the defect is there really Be on Zn's site, with an interstitial Zn 2.47 to 2.51 Å away. At +1 that Zn has 4 Be at 2.52 Å and 6 Te at 2.91 to 2.95 Å. No barrier between the forms was calculated, so a higher one may persist, with other levels. Not every stable charge has that form, and a level between two forms holds only in equilibrium, since the atoms have to change places. Once this Be has the site of one Zn, and that atom lies about 4.5 Å away or more, the two are taken as separate defects, and aren't counted here. Those may together cost less.", "Each charge's spin was chosen at a k-point that splits degenerate levels, and in PBEsol unless another came close there, so a higher one may be the true one. Only its likeliest places were calculated, so a lower one may have been missed. Only the nearest neighbours are listed, so longer bonds may be left out. HSE06 often makes so wide a gap too narrow, by a few tenths of an eV or, in the widest, by over 2 eV, so levels may lie further from one edge or both than is given, and one just inside the true gap may be missed. The edges' error also passes into the formation energies of charged states, and of those with a shallow or localised carrier."]}, "run_times": {"this_property": ["Our DFT code, r²SCAN single point (8 atoms, 54 k-points): 6 s on 4 vCPUs (AMD EPYC).", "Our DFT code, HSE06 single point (8 atoms, 54 k-points): 15 s on 16 vCPUs (AMD EPYC).", "Our DFT code, r²SCAN single point with band energies (8 atoms, 5×5×5 k-mesh, bands at 4 k-points): 8 s on 4 vCPUs (AMD EPYC).", "Our DFT code, r²SCAN DFPT Γ-point phonons, permittivity and Born charges with their ground state (8 atoms, 5×5×5 k-mesh, further k-points of its own for the field's response): 18 s on 16 vCPUs (AMD EPYC).", "pydefect, finite-size charge corrections, 17 runs: 1 to 4 s each on 4 vCPUs, summing to 41 s.", "Its runs, timed or not, include those on the perfect crystal, and any on an element, but not those behind its hull of competing phases."]}}